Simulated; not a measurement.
{"formula": "CuGa2SeS3", "space_group": "P1", "property": "Bader charges", "method": {"name": "r²SCAN, with Bader's analysis of the density", "program": "our DFT code", "known_error": "In our tests on over 100 crystals, our DFT code's and VASP's mean charges of an element differed by 0.01 e in the median, and by about 0.3 e at most, in perchlorates, where our DFT code's match a calculation with all the electrons."}, "notes": ["A Bader charge is not an oxidation state: in a salt it's usually smaller, and in an alloy it also counts how the atoms share the space.", "Our own script averages the atoms' charges, and gives any maximum of the density on a bond between two like atoms of a non-metal or metalloid to those atoms.", "Electrons between the atoms, as in an electride, count as an atom's unless the density has a maximum there.", "The remaining notes are on the crystal's structure and ground state.", "r²SCAN can give a metal moments that are too large, or that the real one lacks, and can choose the wrong order."], "values": {"mean_charges_e": {"Cu": 0.63, "Ga": 1.24, "Se": -0.6, "S": -0.84}, "mean_basin_volumes_Å3": {"Cu": 13.7, "Ga": 13.0, "Se": 29.2, "S": 26.6}}, "structure": {"cell": {"a": 5.355, "b": 5.391, "c": 6.327, "alpha": 113.67, "beta": 114.67, "gamma": 90.48}, "sites": [["Cu", "1a", 0, 0, 0], ["Ga", "1a", 0.5201, 0.491, 0.0096], ["Ga", "1a", 0.7782, 0.2543, 0.5176], ["Se", "1a", 0.3811, 0.8676, 0.2752], ["S", "1a", 0.1509, 0.1178, 0.7584], ["S", "1a", 0.6437, 0.6211, 0.7576], ["S", "1a", 0.9013, 0.3785, 0.2648]], "relaxed_in": "r²SCAN", "starting_structure": "a calculated one from the Open Quantum Materials Database"}, "ground_state": {"method": "r²SCAN", "program": "our DFT code", "energy_above_hull_meV_per_atom": 83, "magnetic_order": "ferromagnetic"}, "run_times": {"this_property": ["Our DFT code, r²SCAN single point with Bader charges (7 atoms, 768 k-points, spin-polarised): 1.9 min on 16 vCPUs (AMD EPYC)."]}}